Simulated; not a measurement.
{"formula": "Ga2O3", "space_group": "C2/m", "property": "point defect", "of": {"defect": "B on O's site", "site": ["O", "4i", 0.1642, 0, 0.6092]}, "method": {"name": "HSE06 supercell at one k-point, with the atoms relaxed from where r²SCAN left them after a search in PBEsol, and corrected for its size", "program": "VASP 6.6.1, with our DFT code for the band gap and the permittivities, and pydefect 0.10.1 for the correction", "known_error": "This sort of defect wasn't checked systematically, but donors' levels deeper than 0.1 eV were 0.3 eV from measured ones on average, and anion vacancies' 0.5 eV; those tests had no relaxation in the hybrid. This method failed a later check on impurities of many sorts, though it would have passed without the cases in Ge. It missed 11 of 52 measured levels, and we allowed at most a fifth. With each missed one put at a band edge, it was off by 17% of the gap on average, and a guess of mid-gap by 24%. That leaves out 54 more, which it hadn't settled or hadn't been run for. Of the 33 in hosts other than Ge it missed 2, and was off by 9%, against that guess's 24%."}, "notes": ["The remaining notes are on the crystal's structure and ground state.", "The gap in r²SCAN is typically 20 to 30% too narrow, by our tests."], "caution": "Some of these results are doubtful; see the notes after them.", "structure": {"cell": {"a": 12.255, "b": 3.039, "c": 5.808, "beta": 103.81}, "sites": [["Ga", "4i", 0.0905, 0, 0.2948], ["Ga", "4i", 0.3413, 0, 0.1855], ["O", "4i", 0.1642, 0, 0.6092], ["O", "4i", 0.1733, 0, 0.0635], ["O", "4i", 0.4963, 0, 0.7562]], "relaxed_in": "r²SCAN", "starting_structure": "a measured one from the Crystallography Open Database"}, "values": {"stable_charges": null, "transition_levels": null}, "ground_state": {"method": "r²SCAN", "program": "our DFT code", "energy_above_hull_meV_per_atom": 0, "magnetic_order": "none"}, "notes_on_the_results": {"notes": ["Charges from +3 to −3 were calculated, in a supercell of 80 atoms whose images lie 9.5 Å apart. There, at one mean-value k-point, away from Γ, VASP relaxed 134 defect structures with PBEsol, and then, with r²SCAN, the best at each charge that the defect held. A relaxation stops, often at its first step in the second functional, once it is predicted to gain under 4 meV more in the first or 8 meV in the second, and that gain is counted. One that runs out of steps may have up to 50 meV left. The size correction (after Kumagai and Oba) uses a static permittivity of 10.0 to 12.4 by axis. Each of three sites of O had its own search through the charges. The numbers here are for the site O1, on which the defect costs least in PBEsol at a charge of −3.", "The defect's levels aren't settled, since at a charge of +3 the whole cell rearranged. Started from the same rearrangement, the perfect supercell gains nothing that matters in PBEsol, so the rearrangement is the defect's own, and reaches too far for this cell. The study goes on without counting those runs of the defect, so none of the numbers below is settled.", "VASP then relaxed the perfect cell and nine of the defect's structures in HSE06, on the same lattice. The perfect cell's atoms moved by up to 0.01 Å, which gained 0.03 eV, and the defect's structures were given the same moves beforehand. The valence-band top is the perfect cell's highest level, moved by r²SCAN's step from its k-point to the true top. The gap of 4.21 eV is HSE06's by our DFT code on r²SCAN's structure, plus the 0.03 eV by which relaxing widened it at the cell's k-point.", "As the Fermi level rises through the gap, the defect's charge goes from +3 to +1, then 0, then −2. (+3/+1) lies 3.52 eV above the valence-band top and 0.69 eV below the conduction-band bottom. It takes more than one electron at once, but there the charge +2 lies 0.01 eV higher, so near that a negative U isn't shown. (+1/0) lies 3.95 eV above the valence-band top and 0.26 eV below the conduction-band bottom. (0/−2) lies 4.20 eV above the valence-band top and 0.01 eV below the conduction-band bottom. It takes more than one electron at once, but there the charge −1 lies 0.02 eV higher, so near that a negative U isn't shown.", "Counting from the valence-band top, the study from r²SCAN's energies, in HSE06's gap of 4.18 eV on r²SCAN's structure, has (+3/+2) at 3.36 eV; (+2/+1) at 3.47 eV; (+1/0) at 3.75 eV; (0/−2) at 4.10 eV.", "At a charge of −2, with one unpaired electron and 45% of the atoms' spin on one B, it has 3 Ga at 1.96 to 2.02 Å, where O had 3 Ga at 1.83 to 1.94 Å, and lies 0.4 Å off the site. At a charge of 0, with one unpaired electron and 50% of the atoms' spin on one B and one Ga, it has 1 O at 1.49 Å and 2 Ga at 1.97 to 2.09 Å, where O had 3 Ga at 1.83 to 1.94 Å (of which 1 Ga is now 2.38 Å away), and lies 0.7 Å off the site, and one O atom has moved 1.0 Å towards the defect's site. At a charge of +1, it has 2 O at 1.54 Å and 1 Ga at 2.06 Å, where O had 3 Ga at 1.83 to 1.94 Å (of which 2 Ga are now 2.10 to 3.85 Å away), and lies 1.7 Å off the site. At a charge of +3, it has 3 O at 1.47 Å, where O had 3 Ga at 1.83 to 1.94 Å (of which 3 Ga are now 2.10 to 3.71 Å away), and lies 2.0 Å off the site.", "The defect's own relaxation in HSE06 gained 0.06 eV at +3, 0.08 eV at +2, 0.07 eV at +1, 0.07 eV at 0, 0.06 eV at −1, 0.02 eV at −2 and 0.03 eV at −3.", "At a charge of +1 the defect can capture a hole from the valence-band top, which frees 3.51 eV. Its luminescence isn't settled, since its levels aren't, so these numbers are only for information. The atoms then rearrange, by 13.2 amu^½ Å in mass-weighted distance, and give 1.27 eV to phonons, so the emission peaks at 2.24 eV. Of that relaxation, 0.49 eV is the correction for the cell's size, mostly for the ions' polarisation beyond it. The motion and its forces are only those within the cell. An atom moves by 1.5 Å or more, so that distance is too long if a like site lies nearer. By the forces that set off that motion, the phonons' mean energy is 80 meV, and so the Huang–Rhys factor is 16. That makes the band 0.75 eV wide at half its height in the cold, and 0.79 eV at 300 K. The two states' parabolas cross 0.99 eV up, which is the classical barrier to capture without light. Any error in HSE06's gap passes into these energies. This capture is at the level (+2/+1), 3.51 eV above the valence-band top and 0.70 eV below the conduction-band bottom. That isn't among the levels above, since the state at a charge of +2 misses being stable by 0.01 eV where it comes nearest. In that state, with one unpaired electron and 46% of the atoms' spin on one Ga and one B, it has 3 O at 1.46 to 1.51 Å, where O had 3 Ga at 1.83 to 1.94 Å (of which 3 Ga are now 2.11 to 3.73 Å away), and lies 2.1 Å off the site.", "At a charge of +3 at least one starting structure didn't settle, or rearranged the whole cell, and is left out. That near the conduction-band bottom, and at so high a charge, (0/−2) may not lie in the gap at all, given the error of the correction for the cell's size.", "The levels on the other sites are only for information, and are from r²SCAN's energies, counted from HSE06's valence-band top. On O3 it costs 0.10 eV less in mid-gap, and has (+3/+2) at 3.13 eV; (+2/0) at 3.32 eV; (0/−1) at 3.92 eV. On O2 it costs 0.78 eV more in mid-gap, and has (+3/+2) at 2.88 eV; (+2/+1) at 3.29 eV; (+1/−1) at 4.07 eV.", "These further numbers aren't settled. Another state at a charge of +3 isn't counted, since the whole cell rearranged before the hybrid's own relaxation. If it is counted, then by HSE06's own states, at +3, +2, +1, 0, −1, −2 and −3, (+3/+1) lies 0.41 eV below the conduction-band bottom.", "No charge more positive than +3 was calculated, though it may reach one, so a level may be missing. At a charge of +3 it has moved so far that it is really an interstitial beside a vacancy. Only the nearest neighbours are listed, so longer bonds may be left out. An element's sites are numbered in the order in which the structure lists them.", "No functional gave this defect settled charges or levels, so there are none to compare. The defect wasn't calculated in DD-RSH-CAM."]}, "run_times": {"this_property": ["Our DFT code, r²SCAN single point (10 atoms, 96 k-points): 14 s on 4 vCPUs (Intel Xeon).", "Our DFT code, HSE06 single point with band energies (10 atoms, 72 k-points, bands at 5 k-points): 32 s on 16 vCPUs (Intel Xeon).", "Our DFT code, r²SCAN single point with band energies (10 atoms, 200 k-points, bands at 4 k-points): 5 s on 4 vCPUs (Intel Xeon).", "Our DFT code, r²SCAN DFPT Γ-point phonons, permittivity and Born charges with their ground state (10 atoms, 96 k-points, further k-points of its own for the field's response): 20 s on 16 vCPUs (Intel Xeon).", "pydefect, finite-size charge corrections, 150 runs: 2 to 4 s each on 4 vCPUs, summing to 5.2 min.", "Its runs, timed or not, include those on the perfect crystal, and the semilocal search for the defect's structures."]}}